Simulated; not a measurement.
{"formula": "Cs2RhO3", "space_group": "Cmcm", "property": "altermagnetism and spin splitting", "method": {"name": "r²SCAN+rVV10", "program": "dft", "known_error": "Its classing of a given order agreed with a second analysis for all 137 antiferromagnets in our tests, so it is as sure as the calculated order and structure."}, "notes": ["These values belong to the calculated collinear order, which may well not be the real one, and another order would have others.", "The remaining notes are on the crystal's structure and ground state.", "Without a U, the gap in r²SCAN+rVV10 of a compound with moments on an open d shell can be several times too narrow.", "r²SCAN+rVV10 can choose the wrong magnetic order, or give one to a crystal that really has none."], "caution": "The crystal's structure or ground state is in some doubt; see the notes after the results.", "structure": {"cell": {"a": 6.651, "b": 11.852, "c": 8.138}, "sites": [["Cs", "4a", 0, 0, 0], ["Cs", "4c", 0, 0.3266, 0.25], ["Rh", "4c", 0, 0.6674, 0.25], ["O", "4c", 0, 0.8198, 0.25], ["O", "8g", 0.2402, 0.6052, 0.25]], "relaxed_in": "r²SCAN+rVV10", "starting_structure": "a calculated one from the Alexandria database"}, "values": {"is_altermagnet": false, "largest_spin_moment_within_a_sphere_μB": 0.42}, "ground_state": {"method": "r²SCAN+rVV10", "program": "dft", "energy_above_hull_meV_per_atom": 120, "magnetic_order": "antiferromagnetic", "kind_of_order_is_decided_in_this_method": false}, "notes_on_the_results": {"notes": ["In the calculated order, spins are opposed in all of the Rh–Rh pairs at 5.61 Å and in all at 5.68 Å. The real crystal's pattern can be another.", "It isn't an altermagnet, since an inversion takes one spin's atoms to the other's, which makes the two spins' bands the same at every k-point. None of the orders that were searched is one.", "The remaining notes are on the crystal's structure and ground state.", "The crystal's relaxation began in space group P6_3/mmc with 12 atoms in the primitive cell, and didn't keep that symmetry.", "Learned potentials relaxed some other structures of this formula and put them higher, and DFT didn't calculate them, so one may still be lower.", "Against the structure on which the magnetic orders were first compared, the lowest one's relaxation strains the crystal by up to 2.0% and shifts atoms by up to 0.19 Å.", "The ground state leaves out spin–orbit coupling, which is strong on Rh, and can change or remove the moments, and with them the order and any gap."]}}